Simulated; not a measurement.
{"formula": "SiC", "space_group": "F-43m", "property": "point defect", "of": {"defect": "As on Si's site"}, "method": {"name": "r²SCAN supercell at one k-point, searched from several starting structures in PBEsol, corrected for its size, and set against HSE06's band edges, with the energies of the states that are stable or nearly so from a larger supercell of 144 atoms", "program": "VASP 6.6.1, with our DFT code for the band edges and the permittivity, and pydefect 0.10.1 for the correction", "known_error": "Twenty donors' levels were 0.15 eV from measured ones on average, but the seven deeper than 0.1 eV were 0.4 off and the worst 1.4; formation energies were 0.5 eV off for Schottky and Frenkel pairs, nearly all in halides, and a like calculation of neutral oxygen vacancies was 0.8 eV off; those tests had no larger supercell."}, "notes": ["Charges from +1 to −1 were calculated, in a supercell of 72 atoms whose images lie 9.7 Å apart. There, at one mean-value k-point, away from Γ, VASP relaxed seven defect structures with PBEsol, and then, with r²SCAN, the best at each charge that the defect held. A relaxation stops, often at its first step in the second functional, once it is predicted to gain under 4 meV more in the first or 8 meV in the second, and that gain is counted. One that runs out of steps may have up to 50 meV left. The size correction (after Kumagai and Oba) uses a static permittivity of 9.8.", "A DX centre isn't ruled out, since the search has missed that deep state of charge −1 in other such donors. Only the nearest neighbours are listed, so longer bonds may be left out.", "The remaining notes are on the crystal's structure and ground state.", "The gap in r²SCAN is typically 20 to 30% too narrow, by our tests."], "caution": "The crystal's structure or ground state is in some doubt; see the notes after the results.", "values": {"host_band_gap_eV": 2.23, "stable_charges": [1, 0], "further_charges_may_be_stable": true, "transition_levels": [{"charges": "+1/0", "above_valence_band_eV": 2.19, "below_conduction_band_eV": 0.04, "kind": "shallow donor"}], "formation_energy_with_fermi_level_at_valence_band_top_eV": {"+1": 0.05, "0": 2.24}, "formation_energy_with_fermi_level_in_mid_gap_eV": 1.17, "growth_for_these_energies": {"favours_the_defect": "most", "chemical_potentials_from_elements_at_0_K_eV": {"As": 0.0, "Si": -0.6}, "in_equilibrium_with": ["elemental As", "elemental C"]}}, "measured": ["Measured on SiC (4H, P63mc): defect level below the conduction band 127 meV (for As, donor, cubic site).", "Measured on SiC (4H, P63mc): defect level below the conduction band 66.8 meV (for As, donor, hexagonal site).", "Measured on SiC (4H, P63mc): defect level below the conduction band 127 meV, or 0.127 eV (for As, donor, cubic site)."], "structure": {"cell": {"a": 4.356}, "sites": [["Si", "4a", 0, 0, 0], ["C", "4c", 0.25, 0.25, 0.25]], "relaxed_in": "r²SCAN", "starting_structure": "a measured one from the Crystallography Open Database"}, "ground_state": {"method": "r²SCAN", "program": "our DFT code", "energy_above_hull_meV_per_atom": 0, "magnetic_order": "none"}, "notes_on_the_results": {"notes": ["Aligned by the mean electrostatic potential, HSE06's valence-band top lies 0.50 eV below r²SCAN's, and its conduction-band bottom 0.01 eV above r²SCAN's, whose gap is 1.72 eV with the supercell's settings. Unless it is said below, a deep level stays put while those edges move, so its depth changes by that edge's shift.", "With r²SCAN, VASP also relaxed the states that are stable or nearly so in a larger supercell, of 144 atoms whose images lie 12.7 Å apart, and corrected them likewise. That changed their energies by −0.01 eV at +1. The results include those changes, while the structures and any other state's energy are the first cell's. Counting from the valence-band top, the first cell alone gave (+1/0) shallow, about 0.042 eV from the conduction-band bottom by a hydrogen-like model.", "The level (+1/0) is shallow: no deeper state of its electron was found by a search that began in PBEsol, and a hydrogen-like model with a calculated band mass of 0.29 free-electron masses binds it by roughly 0.042 eV.", "At a charge of +1, it has 4 C at 1.93 Å, where Si had 4 C at 1.89 Å.", "The remaining notes are on the crystal's structure and ground state.", "One structure of this formula that might lie lower, SiC (space group R3m, with 98 atoms in its primitive cell), went uncalculated, so the energy above the hull may be too low."]}, "run_times": {"this_property": ["Our DFT code, r²SCAN single point (2 atoms, 432 k-points): 3 s on 4 vCPUs (AMD EPYC).", "Our DFT code, HSE06 single point with band energies (2 atoms, 432 k-points, bands at 1 k-point): 4 s on 16 vCPUs (AMD EPYC).", "Our DFT code, r²SCAN single point with band energies (2 atoms, 10×10×10 k-mesh, bands at 4 k-points): 3 s on 4 vCPUs (AMD EPYC).", "Our DFT code, r²SCAN DFPT Γ-point phonons, permittivity and Born charges with their ground state (2 atoms, 432 k-points, 432-point k-mesh for the density and further k-points of its own for the field's response): 5 s on 4 vCPUs (AMD EPYC).", "pydefect, finite-size charge corrections, 7 runs: 2 to 4 s each on 4 vCPUs, summing to 21 s.", "Its runs, timed or not, include those on the perfect crystal, and any on an element, but not those behind its hull of competing phases."]}}